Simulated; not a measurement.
{"property": "segregation of a dopant, solute or vacancy to a planar fault", "host": "Cu", "host_structure": "fcc", "fault": "extrinsic stacking fault on (1 1 1)", "guest": "Ag on a site of Cu", "series": ["Guests on sites of Cu at the extrinsic stacking fault on (1 1 1) in fcc Cu"], "definition": "A segregation energy is that of the cell with the guest at a site, less that with it at the reference, 12.4 Å from the fault's middle. A negative one means that the fault binds the guest.", "method": "r²SCAN, with plane waves and PAW, in a fixed periodic cell of 156 sites, in which the faults lie 27 Å apart and the guest 8.8 Å from its images. The learned potential PET-MAD, which knows no charge, relaxed 15 starts, with the guest or its neighbours pushed off each site. r²SCAN relaxed every atom, from each ideal site, keeping each start's symmetry. The plane waves faded out smoothly about a cutoff of 450 eV, with Gaussian smearing of 0.2 eV, and energies are taken to zero width. It was relaxed on 4×4×1 k-points, and its energy is on 7×7×2. The DFT code's search for lower electronic states ran on each final structure, on the coarser mesh, and included magnetic ones. PBEsol and RPBE repeated the main sites as single points on r²SCAN's structures, at 360 and 360 eV. The structures were scaled by 0.997 for PBEsol and 1.027 for RPBE, which brings the pure host to that functional's own volume. There is no spin–orbit coupling, and no vibration or temperature. Neighbours are listed out to 3.08 Å, or to 1.22 times the nearest one's distance if that is more.", "known_errors": "No segregation energy has been checked directly. The changes that they imply in an intrinsic fault's energy missed their check against four measured alloys of Cu and Ag, with 5 to 10% of solute: all fell, as measured, but the median error was 75% (8 mJ/m²), and the three of Cu fell too far. Wider or longer cells, or denser k-meshes, moved the energies of ten substitutional solutes in nonmagnetic elemental metals by 0.005 eV (5%) on average, and at most by 0.02. Larger cells weren't tried in compounds. A search with three times the starts and no symmetry changed one of 13 cases drawn at random, none of them an interstitial, by over 0.01 eV. That was Ni in TiN, by 0.06, which can leave its site in several directions. A metal's expansion is an estimate, corrected by the finer mesh's stress and a guessed stiffness, and can differ by 0.05 Å from its relaxed structure's.", "segregation_energy_on_the_site_nearest_the_fault's_middle_eV": {"r2SCAN": -0.008, "PBEsol": -0.007, "RPBE": -0.007}, "agreement": "Every method is within 0.01 of zero.", "lowest_site_near_the_fault": {"height_ang": -2.07, "segregation_energy_eV": {"r2SCAN": -0.011, "PBEsol": -0.01, "RPBE": -0.009}}, "sites": [{"height_ang": 0.0, "segregation_energy_eV": {"r2SCAN": -0.008, "PBEsol": -0.007, "RPBE": -0.007}, "r2SCAN": {"without_the_guest": {"stacking": "cubic", "neighbours_ang": "12 Cu at 2.529", "bader_charge_e": 0.0}, "neighbours_ang": "6 Cu at 2.584, 6 Cu at 2.597", "move_off_the_site_ang": 0.0, "bader_charge_e": -0.17, "segregation_on_the_coarser_mesh_eV": -0.011}}, {"height_ang": -2.07, "segregation_energy_eV": {"r2SCAN": -0.011, "PBEsol": -0.01, "RPBE": -0.009}, "r2SCAN": {"without_the_guest": {"stacking": "hexagonal", "neighbours_ang": "12 Cu at 2.530", "bader_charge_e": 0.0}, "neighbours_ang": "6 Cu at 2.585, 6 Cu at 2.600", "move_off_the_site_ang": 0.0, "bader_charge_e": -0.17, "segregation_on_the_coarser_mesh_eV": -0.012}}, {"height_ang": -4.14, "segregation_energy_eV": {"r2SCAN": -0.005}, "r2SCAN": {"without_the_guest": {"stacking": "cubic", "neighbours_ang": "9 Cu at 2.528, 3 Cu at 2.532", "bader_charge_e": 0.0}, "neighbours_ang": "6 Cu at 2.584, 3 Cu at 2.595, 3 Cu at 2.600", "move_off_the_site_ang": 0.0, "bader_charge_e": -0.17, "segregation_on_the_coarser_mesh_eV": -0.005}}, {"height_ang": -10.33, "segregation_energy_eV": {"r2SCAN": 0.0}, "r2SCAN": {"without_the_guest": {"stacking": "cubic", "neighbours_ang": "12 Cu at 2.528", "bader_charge_e": 0.0}, "neighbours_ang": "6 Cu at 2.584, 6 Cu at 2.597", "move_off_the_site_ang": 0.0, "bader_charge_e": -0.17, "segregation_on_the_coarser_mesh_eV": 0.0}}, {"height_ang": -12.39, "role": "the reference", "stands_at_eV": 0.0, "r2SCAN": {"without_the_guest": {"stacking": "cubic", "neighbours_ang": "12 Cu at 2.528", "bader_charge_e": 0.0}, "neighbours_ang": "6 Cu at 2.584, 6 Cu at 2.597", "move_off_the_site_ang": 0.0, "bader_charge_e": -0.17}}], "change_in_the_fault's_energy_for_each_percent_of_those_sites_mJ_per_m2": {"about": "It's an estimate for dilute guests spread at random, with no segregation. One part sums the energies on the 5 atomic planes of Cu nearest the fault, and is uncertain by about 0.7, from the reference alone. The other is from the fault's own stress, as each per cent changes the lattice by +0.182%, taken as alike along all axes.", "r2SCAN": -0.6, "its_parts": {"from_the_sites": -1.1, "from_the_lattice": 0.6}}, "relaxation_volume_at_the_reference_from_the_cell's_pressure_r2SCAN_ang3": 6.3, "clean_fault_r2SCAN": {"energy_mJ_per_m2": 52.7, "expansion_along_the_normal_ang": 0.01, "volume_for_each_site_ang3": 11.43}, "perfect_crystal_r2SCAN": {"space_group": "Fm-3m (225)", "unstrained_cell_to_which_the_indices_refer": {"a_ang": 3.576, "b_ang": 3.576, "c_ang": 3.576, "alpha": 90.0, "beta": 90.0, "gamma": 90.0}, "bulk_modulus_at_fixed_shape_and_sites_GPa": 162}, "structures_r2SCAN": {"about": "The atoms are those nearest the guest, in Å from it, with z along the fault's normal.", "cell_ang": [[7.585, -4.379, 0.0], [0.0, 8.759, 0.0], [0.0, 0.0, 26.848]], "at_a_height_of_0.0_ang": ["Ag 0.000 0.000 0.000", "Cu 1.292 2.238 0.000", "Cu 2.584 0.000 0.000", "Cu -1.292 -2.238 0.000", "Cu 1.292 -2.238 0.000", "Cu -2.584 0.000 0.000", "Cu -1.292 2.238 0.000", "Cu -1.294 -0.747 -2.125", "Cu 0.000 1.494 -2.125", "Cu -1.294 0.747 2.125", "Cu 1.294 -0.747 -2.125", "Cu 0.000 -1.494 2.125", "Cu 1.294 0.747 2.125", "Cu -2.523 -1.457 2.074", "Cu 2.523 1.457 -2.074", "Cu 2.523 -1.457 2.074", "Cu 0.000 -2.913 -2.074", "Cu 0.000 2.913 2.074", "Cu -2.523 1.457 -2.074", "Cu 0.000 0.000 -4.159", "Cu 0.000 0.000 4.159", "Cu 3.793 2.190 0.000", "Cu 0.000 4.379 0.000", "Cu 3.793 -2.190 0.000", "Cu -1.265 3.660 -2.081", "Cu -2.537 2.925 2.081", "Cu 2.537 -2.925 -2.081", "Cu 1.265 -3.660 2.081"], "at_the_reference": ["Ag 0.000 0.000 0.000", "Cu 1.292 2.238 0.000", "Cu 2.584 0.000 0.000", "Cu -1.292 -2.238 0.000", "Cu 1.292 -2.238 0.000", "Cu -2.584 0.000 0.000", "Cu -1.292 2.238 0.000", "Cu 1.294 0.747 -2.123", "Cu -1.294 -0.747 2.124", "Cu 1.294 -0.747 2.124", "Cu 0.000 -1.495 -2.123", "Cu 0.000 1.495 2.124", "Cu -1.294 0.747 -2.123", "Cu 2.521 1.456 2.070", "Cu -2.521 -1.456 -2.070", "Cu 0.000 -2.911 2.070", "Cu 2.521 -1.456 -2.070", "Cu -2.521 1.456 2.070", "Cu 0.000 2.911 -2.070", "Cu -3.793 -2.190 0.000", "Cu 0.000 4.379 0.000", "Cu 3.793 -2.190 0.000", "Cu 2.540 -2.925 2.077", "Cu 1.263 -3.662 -2.077", "Cu -1.263 3.662 2.077", "Cu -2.540 2.925 -2.077", "Cu 1.265 0.731 4.154", "Cu -1.265 -0.731 -4.155", "Cu 0.000 -1.461 4.154", "Cu 1.265 -0.731 -4.155"]}, "run_times": ["r²SCAN relaxation of the perfect crystal, in the DFT code (1 atoms): 12 s on 8 vCPUs (AMD EPYC).", "r²SCAN relaxation of a fault, with single points of it and of the perfect crystal, in the DFT code (13 atoms): 270 s on 16 vCPUs (AMD EPYC).", "a search of a guest's sites and forms on the learned potential PET-MAD (156 atoms): 81 s on 16 vCPUs (AMD EPYC).", "r²SCAN runs of the wide cell without a guest, in the DFT code, 2 runs (156 atoms): 75 to 492 s each on 16 vCPUs (AMD EPYC, Intel Xeon).", "r²SCAN relaxation and single point of a guest at one site, in the DFT code, 5 runs (156 atoms): 1,009 to 3,128 s each on 16 vCPUs (AMD EPYC, AMD EPYC 9755, Intel Xeon).", "PBEsol search for the perfect crystal's volume, in the DFT code (1 atoms): 4 s on 8 vCPUs (AMD EPYC).", "PBEsol single points on r²SCAN's structures, in the DFT code, 3 runs (156 atoms): 464 to 610 s each on 16 vCPUs (AMD EPYC, Intel Xeon, Intel Xeon 6975P-C).", "RPBE search for the perfect crystal's volume, in the DFT code (1 atoms): 6 s on 8 vCPUs (AMD EPYC).", "RPBE single points on r²SCAN's structures, in the DFT code, 3 runs (156 atoms): 541 to 932 s each on 16 vCPUs (Intel Xeon)."]}